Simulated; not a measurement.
{"formula": "Sr2Au4InGe3", "space_group": "P-4m2", "property": "relaxed structure and formation energy", "method": {"name": "r²SCAN", "program": "our DFT code", "known_error": "On alloys and other crystals with few anions or none in our tests, it missed measured formation enthalpies by 0.05 eV per atom and volumes by 1.5% on average. Its competing phases and elements may have used any of our builds. Put on one zero, their energies agreed within 0.13 meV per atom in nine of ten, but about one magnetic run in fifty ended in another state."}, "notes": ["A learned potential took the relaxation's first steps, and DFT finished it. No distortion of lower symmetry was looked for, except any that an order of spins or orbitals brings, so the crystal may be unstable against one.", "The values with spin–orbit coupling rest on a further run, with no atom moved. All the others leave it out. In our tests on six compounds, our DFT code and VASP differed by 0.01 eV per atom on average in the coupling's effect on the formation energy.", "The hull is built from a list of measured and predicted phases of these elements, in the same method. Most of those were relaxed by a learned potential and then loosely by DFT, which in a few left the potential's cell as it was.", "In our tests the cohesive energies of 22 transition metals missed by 0.4 eV per atom on average, and a compound carries its elements' errors in proportion.", "The states at the Fermi level are averaged over about 0.1 eV.", "A label such as Au1 counts that element's sites, in the structure's order.", "The formation energy is relative to fcc Sr (ferromagnetic in r²SCAN, unlike the real metal; the moments lower that metal by about 8 meV per Sr atom), fcc Au, tetragonal In and diamond Ge.", "Our list of phases has no other structure of this formula, so none was compared."], "values": {"formation_energy_eV_per_atom": -0.542, "energy_above_hull_meV_per_atom": 8, "cohesive_energy_eV_per_atom": 3.67, "band_gap_eV": 0.0, "states_at_fermi_level_per_eV_per_atom": 0.38, "unenhanced_sommerfeld_coefficient_mJ_per_K2_per_mol_of_atoms": 0.89, "density_g_per_cm3": 9.68, "volume_Å3_per_atom": 22.24, "magnetic_order": "none", "formation_energy_with_spin_orbit_eV_per_atom": -0.557, "band_gap_with_spin_orbit_eV": 0.0, "states_at_fermi_level_with_spin_orbit_per_eV_per_atom": 0.37, "dimensions_of_bonding": 3, "is_polar": false, "nearest_neighbours_Å": {"Au–Ge": 2.52, "Au–In": 2.75, "Sr–Ge": 3.41}, "neighbours": {"Sr": "6 Ge (4 at 3.41 and 2 at 3.66 Å), 8 Au (4 at 3.44 and 4 at 3.45 Å) and 2 In at 3.66 Å [1 more Ge at 4.00 Å]", "Au1 and Au2": "4 Ge at 2.64 Å, 4 Au at 3.18 Å and 4 Sr at 3.45 Å", "Au3": "3 Ge (1 at 2.52 and 2 at 2.75 Å), 2 In at 2.75 Å and 4 Sr at 3.44 Å", "In": "4 Au at 2.75 Å, 4 Ge at 3.18 Å and 4 Sr at 3.66 Å [distorted cuboctahedron]", "Ge1": "4 Au at 2.75 Å, 4 In at 3.18 Å and 4 Sr at 3.66 Å [distorted cuboctahedron]", "Ge2": "5 Au (1 at 2.52 and 4 at 2.64 Å) and 4 Sr at 3.41 Å [1 more Sr at 4.00 Å]"}, "lowest_mixture_of_other_formulas": [{"formula": "SrAu2Ge2", "space_group": "I4/mmm", "share_of_atoms": 0.583, "formation_energy_eV_per_atom": -0.514, "structure_is_from": "the Materials Project"}, {"formula": "SrAu3In3", "space_group": "Pmmn", "share_of_atoms": 0.233, "formation_energy_eV_per_atom": -0.562, "structure_is_from": "the Materials Project"}, {"formula": "Sr3Au4Ge4", "space_group": "Immm", "share_of_atoms": 0.183, "formation_energy_eV_per_atom": -0.649, "structure_is_from": "OQMD"}], "energy_above_that_mixture_meV_per_atom": 8}, "structure": {"cell": {"a": 4.495, "c": 11.005}, "sites": [["Sr", "2g", 0, 0.5, 0.2374], ["Au", "1a", 0, 0, 0], ["Au", "1b", 0.5, 0.5, 0], ["Au", "2g", 0, 0.5, 0.6442], ["In", "1c", 0.5, 0.5, 0.5], ["Ge", "1d", 0, 0, 0.5], ["Ge", "2g", 0, 0.5, 0.8736]], "relaxed_in": "r²SCAN", "before_relaxation": {"source": "a calculated one from the Alexandria database", "space_group": "P-4m2", "cell": {"a": 4.531, "c": 11.21}, "sites": [["Sr", "2g", 0, 0.5, 0.2378], ["Au", "1a", 0, 0, 0], ["Au", "1b", 0.5, 0.5, 0], ["Au", "2g", 0, 0.5, 0.6453], ["In", "1c", 0.5, 0.5, 0.5], ["Ge", "1d", 0, 0, 0.5], ["Ge", "2g", 0, 0.5, 0.8738]]}}, "notes_on_the_results": {"notes": ["No lower state came from starting with parallel or opposed spins."]}, "run_times": {"relaxation_and_ground_state": ["The learned potential PET-MAD, first guess at the structure, which DFT may not use (10 atoms): 12 s on 4 vCPUs (AMD EPYC).", "Our DFT code, r²SCAN single point, 10 runs: from 11 s (10 atoms, 144 k-points, light settings) to 53 s (20 atoms, 72 k-points, spin-polarised, light settings) on 4 vCPUs (AMD EPYC), summing to 4.8 min.", "Our DFT code, r²SCAN single point (20 atoms, 72 k-points, spin-polarised, light settings): 33 s on 16 vCPUs (AMD EPYC).", "Our DFT code, r²SCAN relaxation (10 atoms, 196 k-points, 4 steps): 12 s on 16 vCPUs (AMD EPYC).", "Our DFT code, r²SCAN single point with band energies (10 atoms, 196 k-points, bands at 121 k-points): 16 s on 16 vCPUs (AMD EPYC).", "Our DFT code, r²SCAN single point with density of states (10 atoms, 147 k-points, 1,176-point k-mesh for the density of states): 18 s on 16 vCPUs (AMD EPYC).", "Our DFT code, r²SCAN+SOC single point with density of states (10 atoms, 147 k-points, 1,176-point k-mesh for the density of states): 46 s on 16 vCPUs (AMD EPYC).", "Together these used 54 vCPU-minutes."]}}